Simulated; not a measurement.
{"formula": "C11H11ClN2O", "space_group": "P2_1", "property": "electric field gradients and quadrupole couplings", "method": {"name": "r²SCAN+rVV10", "program": "dft", "known_error": "In our tests on 74 crystals, 83 quadrupole couplings of various elements lay typically 10% from the measured ones, and within 25% four times in five, though small ones can be far off."}, "notes": ["The gradients are for atoms at rest. Vzz is the tensor's principal value of largest size. A coupling is the size of eQVzz/h, for the isotope's tabulated quadrupole moment Q (Stone, IAEA, INDC(NDS)-0833, 2021). A site's number counts its element's sites in the structure's order.", "Our tests had no ²H, and no ¹⁴N in a molecule. Where water or a CH₃, NH₃ or NH₄ group turns, a measured coupling is an average, and can be far smaller.", "The remaining notes are on the crystal's structure and ground state.", "In a crystal of molecules, the gap in r²SCAN+rVV10 was typically 35 to 45% narrower than by G₀W₀ in our tests."], "caution": "Some of these results are doubtful; see the notes after them.", "structure": {"cell": {"a": 6.5, "b": 6.692, "c": 11.423, "beta": 96.3}, "sites": [["C", "2a", 0.0527, 0, 0.0051], ["C", "2a", 0.1136, 0.0103, 0.8926], ["C", "2a", 0.1714, 0.6023, 0.5408], ["C", "2a", 0.1872, 0.0692, 0.0991], ["C", "2a", 0.3065, 0.0877, 0.8726], ["C", "2a", 0.3602, 0.09, 0.7485], ["C", "2a", 0.3796, 0.1482, 0.0826], ["C", "2a", 0.3758, 0.612, 0.3882], ["C", "2a", 0.3999, 0.5992, 0.592], ["C", "2a", 0.4382, 0.1565, 0.9693], ["C", "2a", 0.4333, 0.6143, 0.273], ["H", "2a", 0.0121, 0.9549, 0.8182], ["H", "2a", 0.0968, 0.4395, 0.9798], ["H", "2a", 0.0537, 0.6303, 0.3588], ["H", "2a", 0.0853, 0.7174, 0.5822], ["H", "2a", 0.0969, 0.457, 0.5501], ["H", "2a", 0.3118, 0.6376, 0.202], ["H", "2a", 0.3422, 0.0687, 0.5201], ["H", "2a", 0.4359, 0.4767, 0.6538], ["H", "2a", 0.4455, 0.7406, 0.6351], ["H", "2a", 0.4121, 0.7201, 0.0425], ["H", "2a", 0.4811, 0.204, 0.1568], ["O", "2a", 0.2134, 0.0642, 0.667], ["N", "2a", 0.184, 0.6485, 0.4168], ["N", "2a", 0.5036, 0.5732, 0.486], ["Cl", "2a", 0.11, 0.0573, 0.2396]], "relaxed_in": "r²SCAN+rVV10", "starting_structure": "a measured one from the Crystallography Open Database"}, "values": {"sites": {"C1": {"Vzz_1e21_V_per_m2": 2.6, "asymmetry": 0.26}, "C2": {"Vzz_1e21_V_per_m2": 3.26, "asymmetry": 0.06}, "C3": {"Vzz_1e21_V_per_m2": 2.83, "asymmetry": 0.35}, "C4": {"Vzz_1e21_V_per_m2": -3.63, "asymmetry": 0.63}, "C5": {"Vzz_1e21_V_per_m2": 2.66, "asymmetry": 0.22}, "C6": {"Vzz_1e21_V_per_m2": 3.51, "asymmetry": 0.55}, "C7": {"Vzz_1e21_V_per_m2": 2.49, "asymmetry": 0.25}, "C8": {"Vzz_1e21_V_per_m2": 3.05, "asymmetry": 0.85}, "C9": {"Vzz_1e21_V_per_m2": 3.15, "asymmetry": 0.37}, "C10": {"Vzz_1e21_V_per_m2": 3.08, "asymmetry": 0.02}, "C11": {"Vzz_1e21_V_per_m2": 0.88, "asymmetry": 0.54}, "H1": {"Vzz_1e21_V_per_m2": 2.86, "asymmetry": 0.03, "isotope": "2H", "quadrupole_coupling_size_MHz": 0.198, "highest_NQR_line_MHz": 0.15}, "H2": {"Vzz_1e21_V_per_m2": 2.85, "asymmetry": 0.06, "isotope": "2H", "quadrupole_coupling_size_MHz": 0.197, "highest_NQR_line_MHz": 0.151}, "H3": {"Vzz_1e21_V_per_m2": 2.96, "asymmetry": 0.18, "isotope": "2H", "quadrupole_coupling_size_MHz": 0.204, "highest_NQR_line_MHz": 0.162}, "H4": {"Vzz_1e21_V_per_m2": 2.71, "asymmetry": 0.05, "isotope": "2H", "quadrupole_coupling_size_MHz": 0.187, "highest_NQR_line_MHz": 0.143}, "H5": {"Vzz_1e21_V_per_m2": 2.64, "asymmetry": 0.05, "isotope": "2H", "quadrupole_coupling_size_MHz": 0.183, "highest_NQR_line_MHz": 0.139}, "H6": {"Vzz_1e21_V_per_m2": 3.0, "asymmetry": 0.14, "isotope": "2H", "quadrupole_coupling_size_MHz": 0.208, "highest_NQR_line_MHz": 0.163}, "H7": {"Vzz_1e21_V_per_m2": 3.46, "asymmetry": 0.14, "isotope": "2H", "quadrupole_coupling_size_MHz": 0.239, "highest_NQR_line_MHz": 0.187}, "H8": {"Vzz_1e21_V_per_m2": 2.69, "asymmetry": 0.05, "isotope": "2H", "quadrupole_coupling_size_MHz": 0.186, "highest_NQR_line_MHz": 0.141}, "H9": {"Vzz_1e21_V_per_m2": 2.67, "asymmetry": 0.05, "isotope": "2H", "quadrupole_coupling_size_MHz": 0.184, "highest_NQR_line_MHz": 0.141}, "H10": {"Vzz_1e21_V_per_m2": 2.87, "asymmetry": 0.06, "isotope": "2H", "quadrupole_coupling_size_MHz": 0.198, "highest_NQR_line_MHz": 0.152}, "H11": {"Vzz_1e21_V_per_m2": 2.9, "asymmetry": 0.07, "isotope": "2H", "quadrupole_coupling_size_MHz": 0.2, "highest_NQR_line_MHz": 0.154}, "O": {"Vzz_1e21_V_per_m2": -13.8, "asymmetry": 0.58, "isotope": "17O", "quadrupole_coupling_size_MHz": 8.57, "highest_NQR_line_MHz": 2.43}, "N1": {"Vzz_1e21_V_per_m2": -8.21, "asymmetry": 0.41, "isotope": "14N", "quadrupole_coupling_size_MHz": 4.06, "highest_NQR_line_MHz": 3.46}, "N2": {"Vzz_1e21_V_per_m2": -8.34, "asymmetry": 0.33, "isotope": "14N", "quadrupole_coupling_size_MHz": 4.12, "highest_NQR_line_MHz": 3.43}, "Cl": {"Vzz_1e21_V_per_m2": 34.5, "asymmetry": 0.11, "Vzz_axis": "towards a neighbouring C", "isotope": "35Cl", "quadrupole_coupling_size_MHz": 68.2, "highest_NQR_line_MHz": 34.2}}}, "ground_state": {"method": "r²SCAN+rVV10", "program": "dft", "energy_above_hull_meV_per_atom": 230, "magnetic_order": "none"}, "notes_on_the_results": {"notes": ["Among the atoms of Cl, Vzz lies along 2 different directions.", "By Löwdin's projections, Cl's p orbital along the axis of Vzz holds 1.28 electrons, and the two across it 1.94 each on average. These counts move charge from anions to cations, so they compare only between sites with like neighbours, and to about 0.03 electron. In our tests such counts followed large changes of a gradient, but not always those of about 10%.", "Where the asymmetry is near 1, Vzz's sign and axis say little.", "The remaining notes are on the crystal's structure and ground state.", "Its volume ends 7% smaller than in the measured structure from which it began. The calculation leaves out thermal and zero-point expansion."]}, "run_times": {"this_property": ["r²SCAN+rVV10 single point with electric field gradients (52 atoms, 90 k-points): 28 s on 16 vCPUs (AMD EPYC).", "r²SCAN+rVV10 single point (52 atoms, 90 k-points): 39 s on 16 vCPUs (AMD EPYC).", "Together these used 18 vCPU-minutes."]}}